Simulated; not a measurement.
{"formula": "Zr3Cu4Si2", "space_group": "P-62m", "property": "core-level binding energy in X-ray photoemission", "of": {"line": "Zr 3d5/2"}, "method": {"name": "HSE06 without the valence electrons' spin–orbit coupling, with a core electron lifted to the Fermi level on one atom in a supercell of 54 atoms, and the valence electrons relaxed (ΔSCF)", "program": "dft", "known_error": "In our tests without moments, this calculation in HSE06 put 15 measured lines of elements past Ti too low by 0.4 to 2.8 eV, so only differences between one element's crystals should be set against measurements."}, "notes": ["The energies are the calculation's own, with no measured line to set their scale. In the supercell, the DFT code's search for a lower state of the electrons was off. Satellites, vibrations and surfaces are left out."], "structure": {"cell": {"a": 6.332, "c": 3.987}, "sites": [["Zr", "3f", 0.4101, 0, 0], ["Cu", "1a", 0, 0, 0], ["Cu", "3g", 0.7539, 0, 0.5], ["Si", "2d", "1/3", "2/3", 0.5]], "relaxed_in": "r²SCAN", "starting_structure": "a measured one from the Crystallography Open Database"}, "values": {"binding_energy_from_the_fermi_level_eV": 178.19, "counted_from": "the Fermi level"}, "ground_state": {"method": "r²SCAN", "program": "dft", "energy_above_hull_meV_per_atom": 0, "magnetic_order": "none"}, "notes_on_the_results": {"notes": ["The same calculation in plain r²SCAN gives 179.54 eV. Part of that difference is the core's own, and alike in all of the element's crystals."]}, "run_times": {"this_property": ["HSE06 single point (9 atoms, 216 k-points): 44 s on 16 vCPUs (AMD EPYC).", "HSE06 ΔSCF core-level binding energy from a ground state and a spin-polarised core-hole run (54 atoms, 36 k-points): 69 min on 32 vCPUs (Intel Xeon).", "r²SCAN single point (9 atoms, 216 k-points): 10 s on 4 vCPUs (AMD EPYC).", "r²SCAN ΔSCF core-level binding energy from a ground state and a spin-polarised core-hole run (54 atoms, 36 k-points): 5.8 min on 16 vCPUs (AMD EPYC).", "Together these used 39 vCPU-hours."]}}